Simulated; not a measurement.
{"formula": "HfSeS", "space_group": "P3m1", "property": "large polarons", "method": {"name": "r²SCAN+rVV10, by Fröhlich's model and Feynman's solution of it, from the band masses, the Born charges and the vibrations at Γ, with the response to a field in r²SCAN", "program": "dft", "known_error": "In our tests on six simple semiconductors and halides, the electrons' coupling lay within 20% of the value that follows from measurements in five (listed by Devreese, arXiv:cond-mat/0004497) and was half of it in CuCl (whose measured phonon we took from memory), and holes, edges of d or f bands and compounds of Pb, Bi or Po weren't tested."}, "notes": ["Spin–orbit coupling is left out. Where an edge is made of the levels of Hf or Se, other than s levels, it can change that carrier's mass severalfold, and the other values change with the mass.", "Masses are in electron masses, at the polar phonons' energy from each band edge, and α is the Fröhlich coupling. The model leaves out short-range forces, which can trap a carrier whatever its α.", "The remaining notes are on the crystal's structure and ground state.", "With spin–orbit coupling a gap in r²SCAN+rVV10 is usually too narrow, so it needn't be nearer the real one than the gap without."], "caution": "Some of these results are doubtful; see the notes after them.", "structure": {"cell": {"a": 3.69, "c": 6.051}, "sites": [["Hf", "1a", 0, 0, 0], ["Se", "1b", "1/3", "2/3", 0.2655], ["S", "1c", "2/3", "1/3", 0.7708]], "relaxed_in": "r²SCAN+rVV10", "starting_structure": "a calculated one from the Materials Project"}, "values": {"electron_frohlich_coupling": 1.46, "electron_polaron_binding_meV": 42, "electron_polaron_mass_m_e": 0.83, "hole_frohlich_coupling": 1.11, "hole_polaron_binding_meV": 31, "hole_polaron_mass_m_e": 0.51, "mean_longitudinal_polar_phonon_meV": 28}, "ground_state": {"method": "r²SCAN+rVV10", "program": "dft", "energy_above_hull_meV_per_atom": 2, "magnetic_order": "none"}, "notes_on_the_results": {"notes": ["ε∞ is 8.64 and ε₀ is 27.8, and 1/ε∞ − 1/ε₀, as a mean over directions, is 0.0752. The longitudinal polar modes that screen most lie between 20 and 38 meV.", "Electrons, at L: the conductivity mass is 0.57, and α uses ⟨√m⟩² = 0.76. Summed over the polar modes, α is 1.46, and with a mean phonon of 28 meV the length √(ħ/2mω) is 13.4 Å. The polaron is bound by 41.6 meV, and its mass is 0.83. With the band's anisotropy, the coupling is taken to add to the polaron's mass as α = 1.98 would in a round band. By direction and band, the masses run from about 0.25 to 2.9 or more, so one mass stands for them only roughly.", "Holes, at Γ: the conductivity mass is 0.40, and α uses ⟨√m⟩² = 0.45, over 2 bands. Summed over the polar modes, α is 1.11, and with a mean phonon of 28 meV the length √(ħ/2mω) is 17.5 Å. The polaron is bound by 31.2 meV, and its mass is 0.51. With the band's anisotropy, the coupling is taken to add to the polaron's mass as α = 1.37 would in a round band. By direction and band, the masses run from about 0.16 to 3.3 or more, so one mass stands for them only roughly.", "With so narrow a calculated gap, ε∞ and a light band's mass can be far off, and the polarons' values with them.", "The remaining notes are on the crystal's structure and ground state.", "At its size, the gap in r²SCAN+rVV10 is typically 20 to 40% too narrow, by our tests, and can be under half the real one."]}, "run_times": {"this_property": ["r²SCAN+rVV10 finite-difference Γ-point phonons with their ground state (3 atoms, 243 k-points): 24 s on 4 vCPUs (AMD EPYC).", "r²SCAN DFPT permittivity and Born charges with their ground state (3 atoms, 243 k-points, 1,125-point k-mesh for the density and further k-points of its own for the field's response): 1.8 min on 4 vCPUs (Intel Xeon Platinum 8259CL).", "r²SCAN+rVV10 single point with band energies, 2 runs (3 atoms, 144 k-points): 7 s (bands at 98 k-points) and 7 s (bands at 56 k-points) on 4 vCPUs (AMD EPYC).", "Together these used 9.6 vCPU-minutes."]}}